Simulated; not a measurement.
{"formula": "MgSiP2", "space_group": "I-42d", "property": "relaxed structure and ground state", "method": {"name": "vdW-DF2", "program": "VASP 6.6.1", "in_general": "The crystal is relaxed with density functional theory in VASP, a plane-wave PAW code, using vdW-DF2, a nonlocal van der Waals functional, with spin. DFT starts from a learned potential's guess (PET-MAD or PET-OMat) where that lies near the starting structure, and from the starting structure too where the guess goes far. A few collinear magnetic orders are tried wherever a moment survives, and the relaxation keeps the starting symmetry unless such an order lowers it. All this is at 0 K, for perfectly ordered crystals, without zero-point energy, spin–orbit coupling or a Hubbard U. VASP gives the energies, forces and stresses, and our own optimiser moves the atoms and the cell, with the stress corrected for the finite cutoff."}, "structure": {"cell": {"a": 5.776, "c": 10.554}, "sites": [["Mg", "4a", 0, 0, 0], ["Si", "4b", 0, 0, 0.5], ["P", "8d", 0.288, 0.25, 0.125]], "relaxed_in": "vdW-DF2", "starting_structure": "a calculated one from the Open Quantum Materials Database", "before_relaxation": {"space_group": "I-42d", "cell": {"a": 5.737, "c": 10.253}, "sites": [["Mg", "4a", 0, 0, 0], ["Si", "4b", 0, 0, 0.5], ["P", "8d", 0.2911, 0.25, 0.125]]}}, "values": {"volume_Å3_per_atom": 22.01, "density_g_per_cm3": 2.16, "formation_energy_eV_per_atom": -0.544, "band_gap_eV": 1.77, "least_direct_gap_eV": 1.77, "magnetic_order": "none"}, "notes_on_the_results": {"notes": ["Relaxed MgSiP₂: space group I-42d, 8 atoms in the primitive cell, 22.01 Å³ per atom, 2.16 g/cm³", "Neighbours: Mg has 4 P at 2.57 Å [MgP₄ tetrahedron, angles 105 to 118°]. Si has 4 P at 2.31 Å [SiP₄ tetrahedron]. P has 2 Si at 2.31 Å (116° apart) and 2 Mg at 2.57 Å. The shortest Mg–Mg distance is 3.91 Å, Mg–Si 3.91 Å and Si–Si 3.91 Å.", "Formation energy: −0.544 eV per atom, from hcp Mg (space group P6_3/mmc), Si (space group Fd-3m) and black P (space group Cmce; measured enthalpies start from red P or else from white P, which lies higher).", "Magnetism: no moments survive from a start with parallel spins.", "Band gap (vdW-DF2): 1.77 eV, direct, at Γ."]}, "run_times": {"this_calculation": ["VASP, vdW-DF2 single point, 2 runs (8 atoms): 26 s (3×3×3 k-mesh, spin-polarised, light settings) and 27 s (5×5×5 k-mesh) on 16 vCPUs (AMD EPYC).", "The learned potential PET-OMat, finite-difference Hessian to precondition DFT's relaxation (8 atoms): 12 s on 4 vCPUs (AMD EPYC).", "VASP, vdW-DF2 relaxation (8 atoms, 3×3×3 k-mesh, 4 steps): 79 s on 16 vCPUs (Intel Xeon).", "VASP, vdW-DF2 single point with band energies (8 atoms, 75 k-points, bands at 49 k-points): 37 s on 16 vCPUs (AMD EPYC).", "Together these used 46 vCPU-minutes."]}}